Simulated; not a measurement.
{"material": "amorphous Lu₀.₇Y₀.₃O₁.₅ on GaN", "family": "amorphous insulators on GaN and silicon carbide", "design": {"channel": "GaN", "host": "Lu", "guest": "Y", "share": 0.3, "nitrogen": 0}, "what": "one periodic stack of amorphous Lu₀.₇Y₀.₃O₁.₅ and GaN(0001), with two interfaces", "formula": "Ga120Lu28Y12H18N120O69", "method": "Quenched from the melt with the learned potential PET-MAD, and partly relaxed in r²SCAN with the channel's inner planes held. The barriers use this stack's line-up, HSE06 edges for the channel, and dielectric-dependent PBE0 edges for the vibrating glass. The channel is two mirrored halves, whose backs are capped with hydrogen and face each other across a gap.", "check_against_measurements": {"summary": "Barriers for holes were compared with 18 photoemission values from three groups, mostly of simple oxides on GaN. A change of insulator within one group's values was 0.63 eV off, against 1.03 eV for predicting no change, but among the metal oxides alone it was hardly better than predicting no change. Barriers for electrons failed the same check (1.6 eV off, no better than no change), and oxynitrides, the interface's own dipole and the other properties are unchecked.", "properties": {"barrier for holes": {"bar": "missed, with an error in a change of 0.63 eV, where 0.5 was allowed and predicting no change gives 1.03", "least_change_taken_as_resolved": "0.65 eV"}}, "failed": {"barrier for electrons": "an error in a change of 1.63 eV, against a bar of 0.50 and 1.60 for predicting no change"}}, "known_limit": "Against 12 measured cases on GaN and SiC, ten of this method's conduction edges were within about 0.8 eV, as often high as low. MgO's was about 3 eV too low, and that of an oxide of Al and Ti 1.5 eV too high. So a change in the barrier for electrons between insulators was no better than predicting none.", "caveats": ["By our own rule, a cell is partly crystallised if its cations' strongest Bragg peak is over half a perfect crystal's. Glassy ones have 0.15 to 0.4 of it, and some lie between.", "The hybrid's gaps of these glasses can miss those of real films by about 2 eV either way. Silica's is 9.9 eV against a measured 8.9 (Afanas'ev and Stesmans, 2000), and MgO's barriers on GaN are 2.3 eV for holes and 0.1 for electrons, against a measured 1.2 and 2.8 (Supardan and colleagues, 2019)."], "quench_ps": 13.8, "partly_crystallised": false, "strongest_bragg_peak_of_the_cations": 0.375, "barriers_ev": {"electrons": 1.049, "holes": 1.55}, "r2scan_gap_at_one_k_point_ev": 2.343, "largest_force_left_ev_angstrom": 0.085, "structure_from_learned_potential": {"lattice_angstrom": [[9.567, 5.524, 0.0], [-9.567, 5.524, 0.0], [0.0, 0.0, 45.311]], "sites_fractional": [["Ga", 0.0045, 0.5013, 0.619], ["Ga", 0.1724, 0.8338, 0.6192], ["Ga", 0.0011, 0.9993, 0.6186], ["Ga", 0.1663, 0.3321, 0.6197], ["Ga", 0.3373, 0.6674, 0.6195], ["Ga", 0.3342, 0.1657, 0.6184], ["Ga", 0.5007, 0.4964, 0.6191], ["Ga", 0.6682, 0.8301, 0.6201], ["Ga", 0.5016, 0.9963, 0.618], ["Ga", 0.6706, 0.3343, 0.6183], ["Ga", 0.8368, 0.6652, 0.6179], ["Ga", 0.8362, 0.1646, 0.6177], ["N", 0.1714, 0.6669, 0.6049], ["N", 0.336, 0.9999, 0.6045], ["N", 0.1669, 0.1659, 0.6049], ["N", 0.3344, 0.4993, 0.6055], ["N", 0.5033, 0.8304, 0.6049], ["N", 0.5021, 0.3319, 0.6047], ["N", 0.6679, 0.6647, 0.6052], ["N", 0.8334, 0.9958, 0.6049], ["N", 0.6685, 0.165, 0.6046], ["N", 0.8374, 0.4996, 0.6044], ["N", 0.0043, 0.8343, 0.605], ["N", 0.0023, 0.3336, 0.6046], ["Ga", 0.1674, 0.6667, 0.562], ["Ga", 0.3334, 0.9999, 0.5617], ["Ga", 0.1666, 0.1668, 0.5619], ["Ga", 0.3333, 0.5, 0.5623], ["Ga", 0.5004, 0.8326, 0.5619], ["Ga", 0.5003, 0.3333, 0.5618], ["Ga", 0.6666, 0.6666, 0.5621], ["Ga", 0.8331, 0.999, 0.5618], ["Ga", 0.6668, 0.1665, 0.5617], ["Ga", 0.834, 0.4999, 0.5616], ["Ga", 0.0009, 0.8337, 0.5619], ["Ga", 0.0007, 0.3337, 0.5618], ["N", 0.0, 0.5, 0.5478], ["N", 0.1667, 0.8333, 0.5478], ["N", 0.0, 0.0, 0.5478], ["N", 0.1667, 0.3333, 0.5478], ["N", 0.3333, 0.6667, 0.5478], ["N", 0.3333, 0.1667, 0.5478], ["N", 0.5, 0.5, 0.5478], ["N", 0.6667, 0.8333, 0.5478], ["N", 0.5, 0.0, 0.5478], ["N", 0.6667, 0.3333, 0.5478], ["N", 0.8333, 0.6667, 0.5478], ["N", 0.8333, 0.1667, 0.5478], ["Ga", 0.0, 0.5, 0.5046], ["Ga", 0.1667, 0.8333, 0.5046], ["Ga", 0.0, 0.0, 0.5046], ["Ga", 0.1667, 0.3333, 0.5046], ["Ga", 0.3333, 0.6667, 0.5046], ["Ga", 0.3333, 0.1667, 0.5046], ["Ga", 0.5, 0.5, 0.5046], ["Ga", 0.6667, 0.8333, 0.5046], ["Ga", 0.5, 0.0, 0.5046], ["Ga", 0.6667, 0.3333, 0.5046], ["Ga", 0.8333, 0.6667, 0.5046], ["Ga", 0.8333, 0.1667, 0.5046], ["N", 0.1667, 0.6667, 0.4905], ["N", 0.3333, 1.0, 0.4905], ["N", 0.1667, 0.1667, 0.4905], ["N", 0.3333, 0.5, 0.4905], ["N", 0.5, 0.8333, 0.4905], ["N", 0.5, 0.3333, 0.4905], ["N", 0.6667, 0.6667, 0.4905], ["N", 0.8333, 1.0, 0.4905], ["N", 0.6667, 0.1667, 0.4905], ["N", 0.8333, 0.5, 0.4905], ["N", 0.0, 0.8333, 0.4905], ["N", 1.0, 0.3333, 0.4905], ["Ga", 0.1667, 0.6667, 0.4473], ["Ga", 0.3333, 1.0, 0.4473], ["Ga", 0.1667, 0.1667, 0.4473], ["Ga", 0.3333, 0.5, 0.4473], ["Ga", 0.5, 0.8333, 0.4473], ["Ga", 0.5, 0.3333, 0.4473], ["Ga", 0.6667, 0.6667, 0.4473], ["Ga", 0.8333, 1.0, 0.4473], ["Ga", 0.6667, 0.1667, 0.4473], ["Ga", 0.8333, 0.5, 0.4473], ["Ga", 0.0, 0.8333, 0.4473], ["Ga", 1.0, 0.3333, 0.4473], ["N", 0.0, 0.5, 0.4331], ["N", 0.1667, 0.8333, 0.4331], ["N", 0.0, 0.0, 0.4331], ["N", 0.1667, 0.3333, 0.4331], ["N", 0.3333, 0.6667, 0.4331], ["N", 0.3333, 0.1667, 0.4331], ["N", 0.5, 0.5, 0.4331], ["N", 0.6667, 0.8333, 0.4331], ["N", 0.5, 0.0, 0.4331], ["N", 0.6667, 0.3333, 0.4331], ["N", 0.8333, 0.6667, 0.4331], ["N", 0.8333, 0.1667, 0.4331], ["Ga", 0.0, 0.5, 0.3899], ["Ga", 0.1667, 0.8333, 0.3899], ["Ga", 0.0, 0.0, 0.3899], ["Ga", 0.1667, 0.3333, 0.3899], ["Ga", 0.3333, 0.6667, 0.3899], ["Ga", 0.3333, 0.1667, 0.3899], ["Ga", 0.5, 0.5, 0.3899], ["Ga", 0.6667, 0.8333, 0.3899], ["Ga", 0.5, 0.0, 0.3899], ["Ga", 0.6667, 0.3333, 0.3899], ["Ga", 0.8333, 0.6667, 0.3899], ["Ga", 0.8333, 0.1667, 0.3899], ["N", 0.1667, 0.6667, 0.3758], ["N", 0.3333, 1.0, 0.3758], ["N", 0.1667, 0.1667, 0.3758], ["N", 0.3333, 0.5, 0.3758], ["N", 0.5, 0.8333, 0.3758], ["N", 0.5, 0.3333, 0.3758], ["N", 0.6667, 0.6667, 0.3758], ["N", 0.8333, 1.0, 0.3758], ["N", 0.6667, 0.1667, 0.3758], ["N", 0.8333, 0.5, 0.3758], ["N", 0.0, 0.8333, 0.3758], ["N", 1.0, 0.3333, 0.3758], ["H", 0.3333, 1.0, 0.3533], ["H", 0.1667, 0.1667, 0.3533], ["H", 0.3333, 0.5, 0.3533], ["H", 0.5, 0.8333, 0.3533], ["H", 0.6667, 0.6667, 0.3533], ["H", 0.6667, 0.1667, 0.3533], ["H", 0.8333, 0.5, 0.3533], ["H", 0.0, 0.8333, 0.3533], ["H", 1.0, 0.3333, 0.3533], ["Ga", 0.9967, 0.5048, 0.9998], ["Ga", 0.1599, 0.8333, 0.0029], ["Ga", 0.9961, 0.0005, 0.0002], ["Ga", 0.1681, 0.3355, 0.0006], ["Ga", 0.3249, 0.6655, 0.999], ["Ga", 0.3342, 0.1689, 0.0009], ["Ga", 0.5024, 0.5073, 0.001], ["Ga", 0.6649, 0.8353, 0.0002], ["Ga", 0.5034, 0.0016, 0.0031], ["Ga", 0.6635, 0.3332, 0.0004], ["Ga", 0.8313, 0.6676, 0.998], ["Ga", 0.8309, 0.1702, 0.0004], ["N", 0.1625, 0.6673, 0.015], ["N", 0.3324, 0.0015, 0.0141], ["N", 0.1663, 0.1673, 0.0139], ["N", 0.3323, 0.5035, 0.0141], ["N", 0.495, 0.8288, 0.0144], ["N", 0.4975, 0.3362, 0.0143], ["N", 0.6684, 0.6712, 0.0144], ["N", 0.8308, 0.0029, 0.0142], ["N", 0.668, 0.1712, 0.0159], ["N", 0.83, 0.5011, 0.014], ["N", 0.9925, 0.8338, 0.0151], ["N", 0.0015, 0.3383, 0.0135], ["Ga", 0.1663, 0.666, 0.0576], ["Ga", 0.3333, 0.0004, 0.0577], ["Ga", 0.1665, 0.1666, 0.0573], ["Ga", 0.3334, 0.5009, 0.0572], ["Ga", 0.4993, 0.8317, 0.0574], ["Ga", 0.5, 0.3339, 0.0574], ["Ga", 0.6678, 0.6676, 0.0572], ["Ga", 0.8329, 0.0002, 0.0572], ["Ga", 0.6678, 0.168, 0.0581], ["Ga", 0.8332, 0.5006, 0.0569], ["Ga", 0.9978, 0.8328, 0.0576], ["Ga", 0.0003, 0.3343, 0.0569], ["N", 0.0, 0.5, 0.0714], ["N", 0.1667, 0.8333, 0.0714], ["N", 0.0, 0.0, 0.0714], ["N", 0.1667, 0.3333, 0.0714], ["N", 0.3333, 0.6667, 0.0714], ["N", 0.3333, 0.1667, 0.0714], ["N", 0.5, 0.5, 0.0714], ["N", 0.6667, 0.8333, 0.0714], ["N", 0.5, 0.0, 0.0714], ["N", 0.6667, 0.3333, 0.0714], ["N", 0.8333, 0.6667, 0.0714], ["N", 0.8333, 0.1667, 0.0714], ["Ga", 0.0, 0.5, 0.1146], ["Ga", 0.1667, 0.8333, 0.1146], ["Ga", 0.0, 0.0, 0.1146], ["Ga", 0.1667, 0.3333, 0.1146], ["Ga", 0.3333, 0.6667, 0.1146], ["Ga", 0.3333, 0.1667, 0.1146], ["Ga", 0.5, 0.5, 0.1146], ["Ga", 0.6667, 0.8333, 0.1146], ["Ga", 0.5, 0.0, 0.1146], ["Ga", 0.6667, 0.3333, 0.1146], ["Ga", 0.8333, 0.6667, 0.1146], ["Ga", 0.8333, 0.1667, 0.1146], ["N", 0.1667, 0.6667, 0.1288], ["N", 0.3333, 1.0, 0.1288], ["N", 0.1667, 0.1667, 0.1288], ["N", 0.3333, 0.5, 0.1288], ["N", 0.5, 0.8333, 0.1288], ["N", 0.5, 0.3333, 0.1288], ["N", 0.6667, 0.6667, 0.1288], ["N", 0.8333, 1.0, 0.1288], ["N", 0.6667, 0.1667, 0.1288], ["N", 0.8333, 0.5, 0.1288], ["N", 0.0, 0.8333, 0.1288], ["N", 1.0, 0.3333, 0.1288], ["Ga", 0.1667, 0.6667, 0.172], ["Ga", 0.3333, 1.0, 0.172], ["Ga", 0.1667, 0.1667, 0.172], ["Ga", 0.3333, 0.5, 0.172], ["Ga", 0.5, 0.8333, 0.172], ["Ga", 0.5, 0.3333, 0.172], ["Ga", 0.6667, 0.6667, 0.172], ["Ga", 0.8333, 1.0, 0.172], ["Ga", 0.6667, 0.1667, 0.172], ["Ga", 0.8333, 0.5, 0.172], ["Ga", 0.0, 0.8333, 0.172], ["Ga", 1.0, 0.3333, 0.172], ["N", 0.0, 0.5, 0.1861], ["N", 0.1667, 0.8333, 0.1861], ["N", 0.0, 0.0, 0.1861], ["N", 0.1667, 0.3333, 0.1861], ["N", 0.3333, 0.6667, 0.1861], ["N", 0.3333, 0.1667, 0.1861], ["N", 0.5, 0.5, 0.1861], ["N", 0.6667, 0.8333, 0.1861], ["N", 0.5, 0.0, 0.1861], ["N", 0.6667, 0.3333, 0.1861], ["N", 0.8333, 0.6667, 0.1861], ["N", 0.8333, 0.1667, 0.1861], ["Ga", 0.0, 0.5, 0.2293], ["Ga", 0.1667, 0.8333, 0.2293], ["Ga", 0.0, 0.0, 0.2293], ["Ga", 0.1667, 0.3333, 0.2293], ["Ga", 0.3333, 0.6667, 0.2293], ["Ga", 0.3333, 0.1667, 0.2293], ["Ga", 0.5, 0.5, 0.2293], ["Ga", 0.6667, 0.8333, 0.2293], ["Ga", 0.5, 0.0, 0.2293], ["Ga", 0.6667, 0.3333, 0.2293], ["Ga", 0.8333, 0.6667, 0.2293], ["Ga", 0.8333, 0.1667, 0.2293], ["N", 0.1667, 0.6667, 0.2434], ["N", 0.3333, 1.0, 0.2434], ["N", 0.1667, 0.1667, 0.2434], ["N", 0.3333, 0.5, 0.2434], ["N", 0.5, 0.8333, 0.2434], ["N", 0.5, 0.3333, 0.2434], ["N", 0.6667, 0.6667, 0.2434], ["N", 0.8333, 1.0, 0.2434], ["N", 0.6667, 0.1667, 0.2434], ["N", 0.8333, 0.5, 0.2434], ["N", 0.0, 0.8333, 0.2434], ["N", 1.0, 0.3333, 0.2434], ["H", 0.3333, 1.0, 0.2659], ["H", 0.1667, 0.1667, 0.2659], ["H", 0.3333, 0.5, 0.2659], ["H", 0.5, 0.8333, 0.2659], ["H", 0.6667, 0.6667, 0.2659], ["H", 0.6667, 0.1667, 0.2659], ["H", 0.8333, 0.5, 0.2659], ["H", 0.0, 0.8333, 0.2659], ["H", 1.0, 0.3333, 0.2659], ["O", 0.9656, 0.187, 0.9034], ["Y", 0.8956, 0.5398, 0.7432], ["Y", 0.7909, 0.4677, 0.93], ["Lu", 0.6637, 0.6711, 0.9307], ["Lu", 0.1663, 0.6582, 0.6869], ["Lu", 0.4112, 0.4827, 0.8034], ["O", 0.1848, 0.343, 0.9592], ["Lu", 0.2387, 0.1396, 0.8056], ["O", 0.923, 0.4129, 0.8994], ["O", 0.9083, 0.3586, 0.7285], ["O", 0.2394, 0.3342, 0.8292], ["Lu", 0.1007, 0.3243, 0.7432], ["Y", 0.777, 0.2035, 0.8759], ["O", 0.0636, 0.0427, 0.8359], ["O", 0.8024, 0.8475, 0.9022], ["O", 0.675, 0.4897, 0.7206], ["O", 0.1459, 0.9904, 0.7147], ["O", 0.1541, 0.9363, 0.7791], ["O", 0.5003, 0.4952, 0.6597], ["O", 0.506, 0.5208, 0.9604], ["Lu", 0.4729, 0.3424, 0.7372], ["O", 0.8503, 0.1831, 0.96], ["O", 0.3466, 0.3208, 0.8926], ["O", 0.6769, 0.1516, 0.7039], ["O", 0.2059, 0.5256, 0.718], ["O", 0.8528, 0.164, 0.658], ["O", 0.1693, 0.8209, 0.6595], ["O", 0.0107, 0.7013, 0.8972], ["O", 0.5398, 0.0116, 0.964], ["O", 0.3318, 0.1609, 0.659], ["Lu", 0.674, 0.6241, 0.6857], ["O", 0.7858, 0.8421, 0.8418], ["O", 0.013, 0.5, 0.6597], ["Lu", 0.5024, 0.1314, 0.9352], ["O", 0.991, 0.5142, 0.9581], ["O", 0.7777, 0.529, 0.7825], ["Lu", 0.632, 0.3438, 0.8051], ["O", 0.6188, 0.249, 0.8991], ["O", 0.1771, 0.3296, 0.6602], ["O", 0.6758, 0.5288, 0.9003], ["O", 0.6429, 0.3153, 0.9603], ["O", 0.6599, 0.0034, 0.9044], ["O", 0.3502, 0.8473, 0.7872], ["Lu", 0.846, 0.3233, 0.6813], ["Y", 0.1299, 0.21, 0.8706], ["Y", 0.7724, 0.6896, 0.8101], ["O", 0.8087, 0.6433, 0.9579], ["O", 0.5855, 0.503, 0.83], ["Y", 0.5459, 0.3629, 0.871], ["O", 0.2973, 0.6717, 0.9583], ["O", 0.3459, 0.6735, 0.6616], ["O", 0.6251, 0.169, 0.7811], ["O", 0.1134, 0.0309, 0.8955], ["O", 0.3457, 0.8145, 0.7192], ["O", 0.6784, 0.9454, 0.7278], ["Lu", 0.0761, 0.3854, 0.8119], ["O", 0.6793, 0.3295, 0.6589], ["O", 0.6699, 0.8287, 0.6618], ["Lu", 0.1461, 0.7065, 0.9329], ["O", 0.8417, 0.6686, 0.6583], ["Y", 0.0147, 0.3466, 0.9365], ["Lu", 0.3552, 0.3567, 0.9378], ["O", 0.2966, 0.332, 0.7175], ["Lu", 0.7502, 0.1563, 0.7468], ["Lu", 0.6682, 0.7704, 0.7458], ["Y", 0.638, 0.8435, 0.8727], ["Lu", 0.9493, 0.5471, 0.8615], ["Lu", 0.0078, 0.8262, 0.6833], ["O", 0.1201, 0.8232, 0.9636], ["O", 0.0012, 0.0092, 0.9595], ["Lu", 0.1341, 0.7455, 0.8041], ["O", 0.0403, 0.7051, 0.7154], ["O", 0.8338, 0.8751, 0.7792], ["Lu", 0.1599, 0.9939, 0.9369], ["O", 0.6659, 0.8389, 0.9589], ["O", 0.0949, 0.6169, 0.7693], ["Y", 0.9631, 0.8549, 0.8713], ["O", 0.9548, 0.2312, 0.8447], ["O", 0.1118, 0.5738, 0.8333], ["O", 0.5156, 0.6737, 0.7794], ["O", 0.4942, 0.9803, 0.6583], ["Lu", 0.8396, 0.014, 0.9332], ["O", 0.7516, 0.3695, 0.8454], ["O", 0.9989, 0.9998, 0.6606], ["Lu", 0.1781, 0.1657, 0.6854], ["Lu", 0.3139, 0.6641, 0.7564], ["Y", 0.4797, 0.8335, 0.9352], ["Lu", 0.0114, 0.9857, 0.7491], ["Lu", 0.5111, 0.8459, 0.6893], ["O", 0.5022, 0.6929, 0.9043], ["Lu", 0.3368, 0.4961, 0.6855], ["O", 0.6595, 0.0123, 0.8387], ["O", 0.4283, 0.1423, 0.7275], ["O", 0.8378, 0.8203, 0.7131], ["Y", 0.8726, 0.0443, 0.8155], ["O", 0.5162, 0.6584, 0.7117], ["O", 0.3389, 0.1699, 0.9571], ["Lu", 0.5048, 0.0186, 0.8119], ["O", 0.4399, 0.3295, 0.7826], ["O", 0.9228, 0.2257, 0.7806], ["O", 0.4393, 0.157, 0.8282], ["O", 0.9577, 0.715, 0.8335], ["Lu", 0.2747, 0.9393, 0.7404], ["O", 0.3255, 0.9165, 0.9219], ["O", 0.2345, 0.4669, 0.7781], ["Lu", 0.8326, 0.0042, 0.6869], ["O", 0.1288, 0.1715, 0.7719], ["O", 0.9925, 0.1334, 0.7175], ["Y", 0.5058, 0.1546, 0.6813]]}, "structure_after_r2scan": {"lattice_angstrom": [[9.567, 5.524, 0.0], [-9.567, 5.524, 0.0], [0.0, 0.0, 45.311]], "sites_fractional": [["Ga", 0.0061, 0.5025, 0.6186], ["Ga", 0.1718, 0.8348, 0.619], ["Ga", 0.0016, 0.0012, 0.6192], ["Ga", 0.1671, 0.3333, 0.6198], ["Ga", 0.3374, 0.669, 0.6202], ["Ga", 0.3344, 0.1664, 0.6184], ["Ga", 0.5003, 0.4978, 0.6193], ["Ga", 0.6687, 0.8328, 0.6204], ["Ga", 0.4997, 0.9956, 0.6175], ["Ga", 0.6714, 0.3356, 0.6183], ["Ga", 0.8374, 0.6673, 0.6179], ["Ga", 0.8387, 0.1661, 0.617], ["N", 0.1722, 0.6685, 0.6049], ["N", 0.3354, 0.0009, 0.6042], ["N", 0.1676, 0.1671, 0.6051], ["N", 0.3347, 0.5011, 0.6057], ["N", 0.5036, 0.8309, 0.6049], ["N", 0.5031, 0.3334, 0.605], ["N", 0.6679, 0.6664, 0.6055], ["N", 0.834, 0.9963, 0.6048], ["N", 0.6689, 0.1657, 0.605], ["N", 0.8379, 0.5008, 0.6047], ["N", 0.0044, 0.8361, 0.605], ["N", 0.0041, 0.3355, 0.6042], ["Ga", 0.1678, 0.667, 0.5621], ["Ga", 0.3332, 1.0, 0.5617], ["Ga", 0.1665, 0.1669, 0.5621], ["Ga", 0.3333, 0.5003, 0.5625], ["Ga", 0.5004, 0.8324, 0.562], ["Ga", 0.5004, 0.3335, 0.562], ["Ga", 0.6665, 0.6669, 0.5623], ["Ga", 0.8332, 0.9987, 0.5619], ["Ga", 0.6668, 0.1665, 0.5619], ["Ga", 0.8341, 0.5001, 0.5617], ["Ga", 0.001, 0.8342, 0.5621], ["Ga", 0.0013, 0.3342, 0.5617], ["N", 0.0, 0.5, 0.5478], ["N", 0.1667, 0.8333, 0.5478], ["N", 0.0, 0.0, 0.5478], ["N", 0.1667, 0.3333, 0.5478], ["N", 0.3333, 0.6667, 0.5478], ["N", 0.3333, 0.1667, 0.5478], ["N", 0.5, 0.5, 0.5478], ["N", 0.6667, 0.8333, 0.5478], ["N", 0.5, 0.0, 0.5478], ["N", 0.6667, 0.3333, 0.5478], ["N", 0.8333, 0.6667, 0.5478], ["N", 0.8333, 0.1667, 0.5478], ["Ga", 0.0, 0.5, 0.5046], ["Ga", 0.1667, 0.8333, 0.5046], ["Ga", 0.0, 0.0, 0.5046], ["Ga", 0.1667, 0.3333, 0.5046], ["Ga", 0.3333, 0.6667, 0.5046], ["Ga", 0.3333, 0.1667, 0.5046], ["Ga", 0.5, 0.5, 0.5046], ["Ga", 0.6667, 0.8333, 0.5046], ["Ga", 0.5, 0.0, 0.5046], ["Ga", 0.6667, 0.3333, 0.5046], ["Ga", 0.8333, 0.6667, 0.5046], ["Ga", 0.8333, 0.1667, 0.5046], ["N", 0.1667, 0.6667, 0.4905], ["N", 0.3333, 1.0, 0.4905], ["N", 0.1667, 0.1667, 0.4905], ["N", 0.3333, 0.5, 0.4905], ["N", 0.5, 0.8333, 0.4905], ["N", 0.5, 0.3333, 0.4905], ["N", 0.6667, 0.6667, 0.4905], ["N", 0.8333, 1.0, 0.4905], ["N", 0.6667, 0.1667, 0.4905], ["N", 0.8333, 0.5, 0.4905], ["N", 0.0, 0.8333, 0.4905], ["N", 1.0, 0.3333, 0.4905], ["Ga", 0.1667, 0.6667, 0.4473], ["Ga", 0.3333, 1.0, 0.4473], ["Ga", 0.1667, 0.1667, 0.4473], ["Ga", 0.3333, 0.5, 0.4473], ["Ga", 0.5, 0.8333, 0.4473], ["Ga", 0.5, 0.3333, 0.4473], ["Ga", 0.6667, 0.6667, 0.4473], ["Ga", 0.8333, 1.0, 0.4473], ["Ga", 0.6667, 0.1667, 0.4473], ["Ga", 0.8333, 0.5, 0.4473], ["Ga", 0.0, 0.8333, 0.4473], ["Ga", 1.0, 0.3333, 0.4473], ["N", 0.0, 0.5, 0.4331], ["N", 0.1667, 0.8333, 0.4331], ["N", 0.0, 0.0, 0.4331], ["N", 0.1667, 0.3333, 0.4331], ["N", 0.3333, 0.6667, 0.4331], ["N", 0.3333, 0.1667, 0.4331], ["N", 0.5, 0.5, 0.4331], ["N", 0.6667, 0.8333, 0.4331], ["N", 0.5, 0.0, 0.4331], ["N", 0.6667, 0.3333, 0.4331], ["N", 0.8333, 0.6667, 0.4331], ["N", 0.8333, 0.1667, 0.4331], ["Ga", 0.0, 0.5, 0.3899], ["Ga", 0.1667, 0.8333, 0.3899], ["Ga", 0.0, 0.0, 0.3899], ["Ga", 0.1667, 0.3333, 0.3899], ["Ga", 0.3333, 0.6667, 0.3899], ["Ga", 0.3333, 0.1667, 0.3899], ["Ga", 0.5, 0.5, 0.3899], ["Ga", 0.6667, 0.8333, 0.3899], ["Ga", 0.5, 0.0, 0.3899], ["Ga", 0.6667, 0.3333, 0.3899], ["Ga", 0.8333, 0.6667, 0.3899], ["Ga", 0.8333, 0.1667, 0.3899], ["N", 0.1667, 0.6667, 0.3758], ["N", 0.3333, 1.0, 0.3758], ["N", 0.1667, 0.1667, 0.3758], ["N", 0.3333, 0.5, 0.3758], ["N", 0.5, 0.8333, 0.3758], ["N", 0.5, 0.3333, 0.3758], ["N", 0.6667, 0.6667, 0.3758], ["N", 0.8333, 1.0, 0.3758], ["N", 0.6667, 0.1667, 0.3758], ["N", 0.8333, 0.5, 0.3758], ["N", 0.0, 0.8333, 0.3758], ["N", 1.0, 0.3333, 0.3758], ["H", 0.3333, 1.0, 0.3533], ["H", 0.1667, 0.1667, 0.3533], ["H", 0.3333, 0.5, 0.3533], ["H", 0.5, 0.8333, 0.3533], ["H", 0.6667, 0.6667, 0.3533], ["H", 0.6667, 0.1667, 0.3533], ["H", 0.8333, 0.5, 0.3533], ["H", 0.0, 0.8333, 0.3533], ["H", 1.0, 0.3333, 0.3533], ["Ga", 0.9955, 0.5028, 0.9998], ["Ga", 0.1585, 0.8305, 0.0028], ["Ga", 0.9955, 0.9988, 0.0002], ["Ga", 0.1672, 0.3336, 0.0008], ["Ga", 0.3242, 0.6634, 0.9988], ["Ga", 0.3331, 0.1662, 0.0009], ["Ga", 0.5018, 0.5055, 0.0006], ["Ga", 0.6643, 0.8332, 0.9997], ["Ga", 0.5028, 0.9993, 0.003], ["Ga", 0.6623, 0.3312, 0.0005], ["Ga", 0.8306, 0.6656, 0.9975], ["Ga", 0.8297, 0.1681, 0.0003], ["N", 0.162, 0.6653, 0.0149], ["N", 0.3315, 0.9992, 0.014], ["N", 0.1658, 0.1656, 0.014], ["N", 0.3321, 0.5018, 0.014], ["N", 0.4947, 0.8266, 0.0143], ["N", 0.4963, 0.3344, 0.0142], ["N", 0.6678, 0.6692, 0.0141], ["N", 0.83, 0.0011, 0.014], ["N", 0.6671, 0.1692, 0.0158], ["N", 0.8291, 0.4995, 0.0139], ["N", 0.9919, 0.832, 0.015], ["N", 0.0005, 0.3364, 0.0135], ["Ga", 0.1663, 0.6659, 0.0576], ["Ga", 0.3331, 0.0001, 0.0576], ["Ga", 0.1664, 0.1664, 0.0573], ["Ga", 0.3335, 0.5008, 0.0571], ["Ga", 0.4993, 0.8313, 0.0572], ["Ga", 0.4998, 0.3338, 0.0573], ["Ga", 0.6678, 0.6674, 0.0569], ["Ga", 0.8327, 1.0, 0.057], ["Ga", 0.6677, 0.1678, 0.058], ["Ga", 0.833, 0.5006, 0.0569], ["Ga", 0.9975, 0.8325, 0.0574], ["Ga", 0.0, 0.3341, 0.0569], ["N", 0.0, 0.5, 0.0714], ["N", 0.1667, 0.8333, 0.0714], ["N", 0.0, 0.0, 0.0714], ["N", 0.1667, 0.3333, 0.0714], ["N", 0.3333, 0.6667, 0.0714], ["N", 0.3333, 0.1667, 0.0714], ["N", 0.5, 0.5, 0.0714], ["N", 0.6667, 0.8333, 0.0714], ["N", 0.5, 0.0, 0.0714], ["N", 0.6667, 0.3333, 0.0714], ["N", 0.8333, 0.6667, 0.0714], ["N", 0.8333, 0.1667, 0.0714], ["Ga", 0.0, 0.5, 0.1146], ["Ga", 0.1667, 0.8333, 0.1146], ["Ga", 0.0, 0.0, 0.1146], ["Ga", 0.1667, 0.3333, 0.1146], ["Ga", 0.3333, 0.6667, 0.1146], ["Ga", 0.3333, 0.1667, 0.1146], ["Ga", 0.5, 0.5, 0.1146], ["Ga", 0.6667, 0.8333, 0.1146], ["Ga", 0.5, 0.0, 0.1146], ["Ga", 0.6667, 0.3333, 0.1146], ["Ga", 0.8333, 0.6667, 0.1146], ["Ga", 0.8333, 0.1667, 0.1146], ["N", 0.1667, 0.6667, 0.1288], ["N", 0.3333, 1.0, 0.1288], ["N", 0.1667, 0.1667, 0.1288], ["N", 0.3333, 0.5, 0.1288], ["N", 0.5, 0.8333, 0.1288], ["N", 0.5, 0.3333, 0.1288], ["N", 0.6667, 0.6667, 0.1288], ["N", 0.8333, 1.0, 0.1288], ["N", 0.6667, 0.1667, 0.1288], ["N", 0.8333, 0.5, 0.1288], ["N", 0.0, 0.8333, 0.1288], ["N", 1.0, 0.3333, 0.1288], ["Ga", 0.1667, 0.6667, 0.172], ["Ga", 0.3333, 1.0, 0.172], ["Ga", 0.1667, 0.1667, 0.172], ["Ga", 0.3333, 0.5, 0.172], ["Ga", 0.5, 0.8333, 0.172], ["Ga", 0.5, 0.3333, 0.172], ["Ga", 0.6667, 0.6667, 0.172], ["Ga", 0.8333, 1.0, 0.172], ["Ga", 0.6667, 0.1667, 0.172], ["Ga", 0.8333, 0.5, 0.172], ["Ga", 0.0, 0.8333, 0.172], ["Ga", 1.0, 0.3333, 0.172], ["N", 0.0, 0.5, 0.1861], ["N", 0.1667, 0.8333, 0.1861], ["N", 0.0, 0.0, 0.1861], ["N", 0.1667, 0.3333, 0.1861], ["N", 0.3333, 0.6667, 0.1861], ["N", 0.3333, 0.1667, 0.1861], ["N", 0.5, 0.5, 0.1861], ["N", 0.6667, 0.8333, 0.1861], ["N", 0.5, 0.0, 0.1861], ["N", 0.6667, 0.3333, 0.1861], ["N", 0.8333, 0.6667, 0.1861], ["N", 0.8333, 0.1667, 0.1861], ["Ga", 0.0, 0.5, 0.2293], ["Ga", 0.1667, 0.8333, 0.2293], ["Ga", 0.0, 0.0, 0.2293], ["Ga", 0.1667, 0.3333, 0.2293], ["Ga", 0.3333, 0.6667, 0.2293], ["Ga", 0.3333, 0.1667, 0.2293], ["Ga", 0.5, 0.5, 0.2293], ["Ga", 0.6667, 0.8333, 0.2293], ["Ga", 0.5, 0.0, 0.2293], ["Ga", 0.6667, 0.3333, 0.2293], ["Ga", 0.8333, 0.6667, 0.2293], ["Ga", 0.8333, 0.1667, 0.2293], ["N", 0.1667, 0.6667, 0.2434], ["N", 0.3333, 1.0, 0.2434], ["N", 0.1667, 0.1667, 0.2434], ["N", 0.3333, 0.5, 0.2434], ["N", 0.5, 0.8333, 0.2434], ["N", 0.5, 0.3333, 0.2434], ["N", 0.6667, 0.6667, 0.2434], ["N", 0.8333, 1.0, 0.2434], ["N", 0.6667, 0.1667, 0.2434], ["N", 0.8333, 0.5, 0.2434], ["N", 0.0, 0.8333, 0.2434], ["N", 1.0, 0.3333, 0.2434], ["H", 0.3333, 1.0, 0.2659], ["H", 0.1667, 0.1667, 0.2659], ["H", 0.3333, 0.5, 0.2659], ["H", 0.5, 0.8333, 0.2659], ["H", 0.6667, 0.6667, 0.2659], ["H", 0.6667, 0.1667, 0.2659], ["H", 0.8333, 0.5, 0.2659], ["H", 0.0, 0.8333, 0.2659], ["H", 1.0, 0.3333, 0.2659], ["O", 0.9614, 0.185, 0.9032], ["Y", 0.8865, 0.5362, 0.7434], ["Y", 0.7882, 0.4613, 0.9301], ["Lu", 0.6616, 0.666, 0.9295], ["Lu", 0.1636, 0.6617, 0.6873], ["Lu", 0.403, 0.475, 0.8042], ["O", 0.181, 0.3372, 0.9595], ["Lu", 0.2331, 0.1357, 0.807], ["O", 0.9238, 0.4125, 0.8994], ["O", 0.8837, 0.3484, 0.7269], ["O", 0.2319, 0.3312, 0.8301], ["Lu", 0.0807, 0.3215, 0.744], ["Y", 0.7744, 0.1977, 0.8754], ["O", 0.0634, 0.0372, 0.8374], ["O", 0.8006, 0.845, 0.9015], ["O", 0.6729, 0.533, 0.7244], ["O", 0.1668, 0.9949, 0.7163], ["O", 0.1677, 0.9456, 0.7795], ["O", 0.5005, 0.5009, 0.66], ["O", 0.5042, 0.5161, 0.9599], ["Lu", 0.4803, 0.3589, 0.7381], ["O", 0.8489, 0.1791, 0.9599], ["O", 0.344, 0.3175, 0.8932], ["O", 0.679, 0.1109, 0.6987], ["O", 0.1943, 0.5214, 0.7183], ["O", 0.8704, 0.1715, 0.6567], ["O", 0.1651, 0.8206, 0.6592], ["O", 0.0143, 0.7041, 0.8966], ["O", 0.539, 0.006, 0.9641], ["O", 0.3365, 0.1625, 0.6591], ["Lu", 0.6736, 0.6433, 0.6842], ["O", 0.7839, 0.8408, 0.8405], ["O", 0.0153, 0.499, 0.6593], ["Lu", 0.5019, 0.1258, 0.9352], ["O", 0.9881, 0.509, 0.9583], ["O", 0.7616, 0.512, 0.7826], ["Lu", 0.6213, 0.3316, 0.8061], ["O", 0.62, 0.2485, 0.8997], ["O", 0.1833, 0.3314, 0.6601], ["O", 0.6814, 0.5279, 0.899], ["O", 0.6402, 0.3102, 0.9605], ["O", 0.658, 0.0001, 0.9048], ["O", 0.3448, 0.8342, 0.789], ["Lu", 0.8501, 0.3214, 0.6798], ["Y", 0.126, 0.2071, 0.8713], ["Y", 0.7642, 0.6776, 0.8108], ["O", 0.8056, 0.6388, 0.9575], ["O", 0.5764, 0.491, 0.8303], ["Y", 0.541, 0.3563, 0.8714], ["O", 0.2965, 0.6664, 0.9581], ["O", 0.3444, 0.6766, 0.6621], ["O", 0.5941, 0.1471, 0.7817], ["O", 0.1084, 0.0286, 0.8963], ["O", 0.3419, 0.8223, 0.7206], ["O", 0.6767, 0.9406, 0.7347], ["Lu", 0.0659, 0.378, 0.8122], ["O", 0.6815, 0.3289, 0.6594], ["O", 0.6712, 0.8361, 0.6624], ["Lu", 0.1442, 0.7001, 0.9325], ["O", 0.8411, 0.6758, 0.6581], ["Y", 0.0131, 0.3433, 0.9366], ["Lu", 0.3507, 0.3489, 0.9383], ["O", 0.301, 0.3342, 0.718], ["Lu", 0.7262, 0.1479, 0.747], ["Lu", 0.6683, 0.7555, 0.7461], ["Y", 0.637, 0.8428, 0.8719], ["Lu", 0.9428, 0.5433, 0.8618], ["Lu", 0.0091, 0.8312, 0.6837], ["O", 0.1163, 0.8144, 0.9635], ["O", 0.0001, 0.0045, 0.9596], ["Lu", 0.1279, 0.7374, 0.8035], ["O", 0.0167, 0.687, 0.7129], ["O", 0.8392, 0.8533, 0.7786], ["Lu", 0.1577, 0.9862, 0.9368], ["O", 0.6659, 0.8342, 0.9585], ["O", 0.0843, 0.6093, 0.7687], ["Y", 0.9613, 0.8527, 0.8711], ["O", 0.9476, 0.218, 0.8437], ["O", 0.1024, 0.566, 0.8332], ["O", 0.5104, 0.6619, 0.7792], ["O", 0.4802, 0.9737, 0.6575], ["Lu", 0.8395, 0.0103, 0.9328], ["O", 0.7471, 0.3625, 0.8453], ["O", 0.002, 0.0056, 0.661], ["Lu", 0.1827, 0.1689, 0.6859], ["Lu", 0.3128, 0.6602, 0.7562], ["Y", 0.479, 0.829, 0.9347], ["Lu", 0.0137, 0.979, 0.7488], ["Lu", 0.5143, 0.8581, 0.6913], ["O", 0.501, 0.6898, 0.9033], ["Lu", 0.3347, 0.4997, 0.6863], ["O", 0.6502, 0.0092, 0.8402], ["O", 0.471, 0.1699, 0.7276], ["O", 0.8446, 0.8357, 0.7126], ["Y", 0.8839, 0.0396, 0.8125], ["O", 0.5086, 0.6689, 0.7117], ["O", 0.3365, 0.1624, 0.9573], ["Lu", 0.4906, 0.0077, 0.8152], ["O", 0.4238, 0.3172, 0.7827], ["O", 0.9039, 0.2341, 0.779], ["O", 0.4299, 0.1535, 0.8307], ["O", 0.9531, 0.7103, 0.8331], ["Lu", 0.3107, 0.9707, 0.7439], ["O", 0.3242, 0.9112, 0.9219], ["O", 0.2259, 0.4592, 0.7781], ["Lu", 0.8327, 0.0144, 0.6886], ["O", 0.0833, 0.1482, 0.7785], ["O", 0.0037, 0.1356, 0.7179], ["Y", 0.5074, 0.1526, 0.6802]]}, "definitions": "The barrier for holes is the channel's valence edge less the insulator's, and that for electrons is the insulator's conduction edge less the channel's. By our own rule, the glass's valence edge passes over one filled level for every 20 anions, which in oxides usually puts it 0.2 to 0.7 eV under the highest, and with nitrogen can put it further. Its conduction edge passes over up to as many empty levels that are spread over fewer than ten atoms.", "run_times": ["r²SCAN and HSE06 on the channel's crystal (4 atoms): 11 s on 16 vCPUs (Intel Xeon).", "melt, quench and vibrations of the glass with PET-MAD, 6 runs (100 atoms): 1,653 to 2,223 s each on 4 vCPUs (AMD EPYC).", "r²SCAN relaxation of the glass in the DFT code, 6 runs (100 atoms): 306 to 898 s each on 16 vCPUs (AMD EPYC, Intel Xeon).", "levels of the glass in the DFT code, once with HSE06 and twice with dielectric-dependent PBE0, 6 runs (100 atoms): 467 to 978 s each on 16 vCPUs (AMD EPYC, Intel Xeon).", "melt and quench of the insulator on the channel with PET-MAD, 10 runs (277 atoms): 701 to 1,663 s each on 16 vCPUs (AMD EPYC, Intel Xeon).", "r²SCAN relaxation of the stack in the DFT code, 10 runs (367 atoms): 334 to 920 s each on 16 vCPUs (AMD EPYC, Intel Xeon)."]}